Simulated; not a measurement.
{"material": "amorphous SiO₂/largely crystalline HfO₂ with an oxide layer of 50% Ga and 50% Sn", "family": "dipole layers between amorphous silica and largely crystalline hafnia", "design": {"dopant": "Sn", "codopant": "Ga", "share": 50}, "added_cations_1e14_per_cm2": {"Ga": 3.63, "Sn": 3.63}, "method": "Learned potentials made this structure. NEP89 quenched the two films, and PET-MAD relaxed them, and then, with every mass set to 25 u, melted the middle of the stack at 5000 K, held it at 3200 K for 4.5 ps, cooled it to 1400 K in 9 ps and then to 100 K, and relaxed it. r²SCAN at 500 eV (PAW, Γ point, dipole correction) then relaxed it for up to 12 steps, towards 0.12 eV/Å. Atoms tagged 0 stayed where the potentials put them, and those tagged 2 moved as one body. The undoped stacks' and crystalline oxides' values were calculated beforehand in the DFT code, with the same PAW files. A threshold shift is the vacuum step of a blank, which is the same stack with a layer of HfO₂, less this stack's.", "check_against_measurements": "This method missed its check: for six elements, differences between mean shifts were 0.32 V off, where 0.25 was allowed and predicting no change gives 0.44. That supports a large change's direction, and not its size. The other quantities are unchecked. No measured shift was compared for Ga. No measured shift was compared for Sn.", "limits": "There is no silicon channel, gate metal or fixed charge, and the layer was put at the interface by hand. The potentials have no explicit long-range electrostatics. PET-MAD's energies favour large dipoles more than r²SCAN's do, so it probably exaggerates differences between layers. The slab's free faces can set its gap. The melt's height is fixed by an assumed volume for each oxide, which the added thickness mostly repeats.", "note": "This is one small glass. Its step scatters from glass to glass by 0.6 to 1.2 V, depending on the layer, so only the mean of many is a prediction. A state's shares are as the DFT code divides it among the atoms, and another division would give other shares.", "zero_of_the_shifts": "The blank only adds HfO₂ to HfO₂, which should shift nothing, yet its vacuum step lies 0.26 ± 0.05 V from that of the stack with no layer, for an unknown cause. So the zero of these shifts is unsure by about that much, and those from the blank were mostly more negative than the measured ones.", "threshold_shift_of_all_cells_V": {"mean": 0.035, "standard_error": 0.071, "cells": 122, "mean_from_the_stack_with_no_layer": 0.296}, "r2SCAN": {"vacuum_step_hafnia_less_silica_eV": -1.716, "slab_gap_eV": 3.137, "highest_filled_state_shares": {"O": 0.95, "Si": 0.01, "Hf": 0.02, "Ga": 0.02, "Sn": 0.0}, "lowest_empty_state_shares": {"O": 0.6, "Si": 0.02, "Hf": 0.07, "Ga": 0.04, "Sn": 0.28}, "threshold_shift_V": 0.131, "largest_force_left_eV_per_angstrom": 0.082, "dopants": {"Ga": {"effective_coordination_number": 4.28, "oxygen_bond_angstrom": 1.872, "share_of_its_oxygens_on_Si": 0.35, "share_of_its_oxygens_on_Hf": 0.76}, "Sn": {"effective_coordination_number": 5.09, "oxygen_bond_angstrom": 2.019, "share_of_its_oxygens_on_Si": 0.35, "share_of_its_oxygens_on_Hf": 0.76}}, "Si_O_Si_bridges": 39, "oxygens_on_one_Si": 18, "O_O_bonds": 0}, "structure_from_the_learned_potentials": {"cell_angstrom": [10.5, 10.5, 29.0], "elements": "O O Si O O O O Si O O O Si O O O Si O Si Si O O O O O O O Si O Si Si O O O Si O O Si O Si O Si O O O O Si O O Si O Si O O O O Si O O Si O O Si Si O O Si Si O Si Si O O O Hf O Hf O Hf Hf Hf Hf Hf O O O O O Hf O O O O O O O Hf O Hf O Hf O Hf O O Hf O Hf O Hf O O O Hf O O O O Hf O O O O O Hf O Hf Hf O O O Hf O Hf O O O O Hf O Hf O O O O O O O O Ga O O Ga O Ga O O Ga Sn O Sn Sn O O O Sn O", "tags": "0111011001111001111101001101100101010000011001100000110001111011000011011112221212222212111212112221222111221211112221221212112112111111222221211111111111111111111111", "positions_angstrom": [[8.967, 6.445, 8.299], [0.184, 0.931, 13.084], [2.287, 3.788, 11.916], [4.794, 6.989, 9.718], [9.405, 0.626, 8.185], [4.443, 6.302, 13.758], [9.161, 4.927, 10.41], [9.169, 3.607, 6.43], [5.308, 5.463, 5.471], [4.598, 0.988, 13.912], [8.346, 10.228, 13.29], [7.87, 9.066, 14.371], [3.596, 7.873, 11.862], [7.286, 8.563, 8.063], [1.901, 3.538, 7.712], [0.83, 0.675, 14.506], [7.221, 0.403, 9.583], [2.06, 4.352, 9.093], [8.814, 0.061, 9.566], [3.04, 9.276, 9.781], [4.008, 9.13, 7.552], [3.674, 4.674, 9.231], [6.119, 5.39, 7.904], [0.86, 5.498, 8.972], [5.469, 9.323, 10.641], [8.504, 2.384, 12.73], [3.455, 10.267, 8.547], [5.754, 3.249, 13.252], [4.213, 8.331, 10.45], [6.698, 5.622, 6.352], [3.082, 10.198, 5.39], [9.386, 0.651, 10.936], [2.336, 0.606, 7.723], [9.15, 0.927, 12.514], [7.866, 4.524, 6.005], [1.226, 3.778, 13.105], [9.377, 0.523, 6.558], [7.292, 7.122, 5.996], [1.704, 3.716, 6.109], [3.676, 7.601, 5.256], [1.979, 0.696, 6.128], [1.767, 1.908, 15.085], [6.543, 8.32, 13.803], [3.804, 6.419, 7.436], [4.608, 0.813, 9.07], [9.078, 4.281, 16.547], [5.586, 1.323, 11.482], [8.884, 2.026, 6.106], [8.414, 7.812, 8.973], [9.402, 3.874, 8.015], [4.685, 5.792, 8.627], [0.396, 0.261, 5.981], [1.707, 3.502, 10.422], [2.869, 5.33, 11.866], [2.661, 4.949, 5.546], [9.754, 5.168, 8.92], [0.123, 4.007, 5.748], [9.839, 6.38, 12.484], [4.831, 2.065, 12.712], [1.937, 7.122, 13.725], [7.971, 7.22, 10.484], [7.172, 8.71, 6.429], [8.616, 6.059, 11.466], [3.436, 2.684, 12.186], [8.358, 9.813, 6.06], [4.127, 9.036, 5.935], [3.829, 6.07, 5.853], [2.122, 2.226, 5.552], [3.197, 6.61, 12.765], [5.733, 0.365, 10.203], [5.762, 9.239, 5.763], [9.36, 9.02, 9.439], [7.393, 4.463, 19.983], [10.34, 6.483, 14.423], [7.41, 5.501, 12.461], [3.862, 9.415, 22.209], [0.361, 5.534, 23.689], [2.11, 1.579, 23.312], [0.391, 8.3, 18.156], [7.358, 4.171, 22.219], [5.624, 5.872, 19.541], [2.111, 6.831, 23.317], [9.101, 5.581, 21.738], [7.363, 7.979, 23.744], [9.098, 0.33, 21.726], [0.36, 7.977, 23.74], [2.115, 7.172, 18.17], [0.36, 4.168, 22.214], [7.346, 9.893, 20.042], [0.338, 9.63, 20.072], [5.806, 7.229, 17.941], [5.613, 8.301, 21.928], [3.956, 4.444, 20.119], [2.109, 5.58, 21.734], [10.253, 0.3, 15.62], [8.65, 0.885, 16.521], [7.358, 2.726, 23.742], [7.36, 9.417, 22.209], [9.107, 3.055, 21.926], [9.127, 5.97, 19.613], [9.11, 8.301, 21.925], [0.359, 9.416, 22.211], [7.355, 0.284, 23.684], [0.257, 4.405, 20.117], [7.386, 8.538, 18.427], [7.709, 2.22, 15.389], [9.106, 1.58, 23.312], [5.609, 3.054, 21.928], [2.125, 0.284, 19.599], [5.612, 5.583, 21.736], [9.973, 2.857, 16.643], [3.954, 6.943, 19.727], [4.708, 5.327, 15.864], [3.639, 1.628, 19.888], [3.862, 0.281, 23.682], [2.112, 3.051, 21.923], [0.361, 2.724, 23.735], [7.529, 3.589, 13.947], [5.608, 0.331, 21.724], [3.861, 7.976, 23.74], [5.627, 9.71, 18.125], [2.111, 8.301, 21.925], [2.03, 9.627, 18.008], [5.612, 6.83, 23.322], [5.015, 4.707, 17.822], [5.428, 0.428, 19.66], [5.608, 1.577, 23.312], [9.01, 4.878, 15.038], [3.856, 9.578, 20.014], [0.352, 0.284, 23.682], [3.984, 8.295, 18.035], [7.593, 9.799, 15.834], [2.164, 5.811, 19.612], [3.866, 9.447, 16.134], [3.508, 1.56, 17.333], [9.133, 9.878, 18.081], [7.357, 5.534, 23.7], [9.109, 6.831, 23.321], [3.857, 2.723, 23.742], [3.86, 4.168, 22.216], [2.107, 0.328, 21.729], [3.729, 7.013, 16.294], [3.86, 5.533, 23.691], [2.162, 4.112, 18.281], [2.042, 10.072, 14.447], [5.838, 2.21, 18.79], [7.595, 4.18, 17.177], [0.634, 7.92, 16.085], [6.328, 6.559, 13.574], [8.968, 7.902, 14.603], [0.973, 5.213, 15.538], [7.354, 3.174, 18.659], [9.843, 4.977, 17.865], [1.813, 3.802, 14.844], [0.561, 1.541, 19.327], [0.357, 6.947, 19.825], [9.328, 0.374, 19.708], [2.427, 8.259, 15.344], [9.016, 7.358, 18.054], [0.357, 3.263, 18.445], [3.959, 3.11, 18.523], [3.587, 3.852, 15.356], [8.583, 1.814, 18.636], [6.448, 5.304, 14.948], [3.532, 0.842, 15.513], [7.351, 7.071, 19.915]]}, "structure_after_r2SCAN": {"cell_angstrom": [10.5, 10.5, 29.0], "elements": "O O Si O O O O Si O O O Si O O O Si O Si Si O O O O O O O Si O Si Si O O O Si O O Si O Si O Si O O O O Si O O Si O Si O O O O Si O O Si O O Si Si O O Si Si O Si Si O O O Hf O Hf O Hf Hf Hf Hf Hf O O O O O Hf O O O O O O O Hf O Hf O Hf O Hf O O Hf O Hf O Hf O O O Hf O O O O Hf O O O O O Hf O Hf Hf O O O Hf O Hf O O O O Hf O Hf O O O O O O O O Ga O O Ga O Ga O O Ga Sn O Sn Sn O O O Sn O", "tags": "0111011001111001111101001101100101010000011001100000110001111011000011011112221212222212111212112221222111221211112221221212112112111111222221211111111111111111111111", "positions_angstrom": [[8.967, 6.445, 8.299], [0.263, 1.005, 13.01], [2.32, 3.815, 11.9], [4.809, 6.998, 9.707], [9.405, 0.626, 8.185], [4.569, 6.336, 13.669], [9.188, 4.932, 10.415], [9.169, 3.607, 6.43], [5.308, 5.463, 5.471], [4.703, 1.106, 13.959], [8.433, 10.3, 13.347], [7.967, 9.1, 14.384], [3.625, 7.906, 11.84], [7.286, 8.563, 8.063], [1.901, 3.538, 7.712], [0.922, 0.725, 14.42], [7.233, 0.411, 9.586], [2.06, 4.356, 9.086], [8.822, 0.049, 9.557], [3.042, 9.277, 9.778], [4.008, 9.13, 7.552], [3.674, 4.676, 9.228], [6.119, 5.39, 7.904], [0.86, 5.498, 8.972], [5.485, 9.335, 10.627], [8.566, 2.423, 12.662], [3.455, 10.267, 8.547], [5.814, 3.329, 13.155], [4.232, 8.345, 10.422], [6.698, 5.622, 6.352], [3.082, 10.198, 5.39], [9.41, 0.612, 10.929], [2.336, 0.606, 7.723], [9.213, 0.964, 12.489], [7.866, 4.524, 6.005], [1.254, 3.884, 13.089], [9.377, 0.523, 6.558], [7.292, 7.122, 5.996], [1.704, 3.716, 6.109], [3.676, 7.601, 5.256], [1.979, 0.696, 6.128], [1.847, 1.964, 15.012], [6.627, 8.381, 13.815], [3.804, 6.419, 7.436], [4.608, 0.813, 9.07], [9.234, 4.38, 16.396], [5.586, 1.333, 11.476], [8.884, 2.026, 6.106], [8.414, 7.812, 8.973], [9.402, 3.874, 8.015], [4.685, 5.792, 8.627], [0.396, 0.261, 5.981], [1.722, 3.508, 10.424], [2.952, 5.333, 11.83], [2.661, 4.949, 5.546], [9.754, 5.168, 8.92], [0.123, 4.007, 5.748], [9.94, 6.466, 12.407], [4.874, 2.123, 12.698], [2.045, 7.105, 13.699], [7.989, 7.242, 10.488], [7.172, 8.71, 6.429], [8.692, 6.1, 11.44], [3.443, 2.697, 12.215], [8.358, 9.813, 6.06], [4.127, 9.036, 5.935], [3.829, 6.07, 5.853], [2.122, 2.226, 5.552], [3.29, 6.616, 12.714], [5.741, 0.379, 10.194], [5.762, 9.239, 5.763], [9.376, 9.013, 9.418], [7.54, 4.607, 19.81], [10.454, 6.535, 14.344], [7.501, 5.541, 12.437], [4.019, 9.602, 22.037], [0.518, 5.721, 23.517], [2.266, 1.765, 23.141], [0.514, 8.5, 18.003], [7.515, 4.358, 22.047], [5.798, 6.04, 19.378], [2.268, 7.018, 23.145], [9.258, 5.768, 21.566], [7.52, 8.166, 23.572], [9.255, 0.517, 21.554], [0.517, 8.164, 23.568], [2.302, 7.457, 18.086], [0.517, 4.355, 22.043], [7.477, 10.034, 19.868], [0.524, 9.834, 19.924], [5.953, 7.395, 17.761], [5.77, 8.488, 21.757], [4.104, 4.631, 19.972], [2.266, 5.767, 21.562], [10.345, 0.362, 15.532], [8.767, 1.002, 16.441], [7.515, 2.913, 23.57], [7.517, 9.604, 22.038], [9.264, 3.242, 21.754], [9.265, 6.154, 19.437], [9.266, 8.488, 21.754], [0.516, 9.603, 22.039], [7.512, 0.471, 23.512], [0.44, 4.605, 19.952], [7.544, 8.721, 18.189], [7.77, 2.254, 15.301], [9.263, 1.767, 23.14], [5.766, 3.241, 21.756], [2.276, 0.515, 19.367], [5.769, 5.77, 21.564], [10.102, 2.944, 16.553], [4.143, 7.112, 19.594], [4.79, 5.413, 15.744], [3.81, 1.82, 19.812], [4.019, 0.468, 23.51], [2.269, 3.238, 21.751], [0.518, 2.911, 23.563], [7.592, 3.637, 13.865], [5.764, 0.518, 21.552], [4.018, 8.162, 23.568], [5.772, 9.907, 17.94], [2.268, 8.488, 21.753], [2.034, 9.908, 17.755], [5.769, 7.017, 23.15], [5.174, 4.843, 17.691], [5.587, 0.59, 19.494], [5.765, 1.764, 23.14], [9.114, 4.917, 14.869], [3.978, 9.763, 19.792], [0.509, 0.47, 23.51], [4.184, 8.452, 17.902], [7.736, 9.775, 15.896], [2.323, 6.036, 19.468], [3.986, 9.547, 16.026], [3.462, 1.691, 17.336], [9.324, 10.026, 17.983], [7.514, 5.721, 23.528], [9.266, 7.018, 23.15], [4.014, 2.91, 23.57], [4.017, 4.354, 22.044], [2.264, 0.515, 21.558], [3.834, 7.102, 16.177], [4.017, 5.72, 23.519], [2.346, 4.34, 18.123], [2.134, 10.127, 14.352], [5.949, 2.36, 18.579], [7.742, 4.277, 16.997], [0.749, 7.992, 15.962], [6.455, 6.624, 13.537], [9.053, 7.916, 14.55], [1.004, 5.234, 15.547], [7.477, 3.317, 18.485], [9.942, 5.107, 17.728], [1.883, 3.865, 14.807], [0.671, 1.775, 19.214], [0.491, 7.133, 19.644], [9.489, 0.552, 19.576], [2.54, 8.341, 15.252], [9.154, 7.513, 17.862], [0.566, 3.479, 18.281], [4.097, 3.275, 18.425], [3.659, 3.918, 15.302], [8.612, 1.879, 18.502], [6.553, 5.358, 14.896], [3.58, 0.943, 15.51], [7.5, 7.233, 19.724]]}, "run_times": ["melt and quench of 2 cells with the learned potential PET-MAD, 64 runs (166 atoms): 2,485 to 5,979 s each on 4 vCPUs (AMD EPYC, Intel Xeon).", "r²SCAN relaxation, 128 runs (166 atoms): 150 to 1,558 s each on 16 vCPUs (AMD EPYC, Intel Xeon).", "HSE06 single point, 4 runs (166 atoms): 434 to 637 s each on 16 vCPUs (AMD EPYC)."]}